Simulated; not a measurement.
{"formula": "Rb2ZnF5", "space_group": "P4/mmm", "property": "relaxed structure and formation energy", "method": {"name": "r²SCAN", "program": "dft", "known_error": "On oxides and halides in our tests, it missed measured formation enthalpies by 0.07 eV per atom and volumes by 1% on average. Its competing phases and elements may have used any of our builds. Put on one zero, their energies agreed within 0.13 meV per atom in nine of ten, but about one magnetic run in fifty ended in another state."}, "notes": ["A learned potential took the relaxation's first steps, and DFT finished it. No distortion of lower symmetry was looked for, except any that an order of spins or orbitals brings, so the crystal may be unstable against one.", "The hull is built from a list of measured and predicted phases of these elements, in the same method. Most of those were relaxed by a learned potential and then loosely by DFT, which in a few left the potential's cell as it was.", "A label such as F1 counts that element's sites, in the structure's order.", "The formation energy is relative to bcc Rb, hcp Zn and F₂ molecules.", "Our list of phases has no other structure of this formula, so none was compared.", "Its gap is called direct or indirect in the zone of the magnetic cell, which is twice as large as the crystal's primitive cell and folds its bands.", "By the formula's charges, its anions' p bands have holes, which r²SCAN tends to spread too far. A real crystal would probably trap those, on single anions or between two, and so have a wider gap.", "r²SCAN can choose the wrong magnetic order, or give one to a crystal that really has none."], "values": {"formation_energy_eV_per_atom": -2.546, "energy_above_hull_meV_per_atom": 0, "cohesive_energy_eV_per_atom": 3.47, "band_gap_eV": 0.29, "gap_is_direct": true, "least_direct_gap_eV": 0.29, "density_g_per_cm3": 3.75, "volume_Å3_per_atom": 18.35, "magnetic_order": "antiferromagnetic", "kind_of_order_is_decided_in_this_method": true, "net_moment_μB_per_formula_unit": 0.0, "dimensions_of_bonding": 3, "is_polar": false, "nearest_neighbours_Å": {"Zn–F": 1.88, "Rb–F": 2.95}, "neighbours": {"Rb": "10 F (8 at 2.95 and 2 at 2.99 Å)", "Zn": "6 F (4 at 1.88 and 2 at 2.05 Å) [ZnF₆ octahedron]", "F1": "2 Zn at 2.05 Å (180° apart) and 4 Rb at 2.99 Å", "F2": "1 Zn at 1.88 Å and 4 Rb at 2.95 Å"}, "shortest_distances_of_other_pairs_Å": {"Rb–Zn": 3.63}, "lowest_mixture_of_other_formulas": [{"formula": "RbZnF3", "space_group": "Pm-3m", "share_of_atoms": 0.625, "formation_energy_eV_per_atom": -2.817, "structure_is_by_analogy": true}, {"formula": "RbF2", "space_group": "I4/mmm", "share_of_atoms": 0.375, "formation_energy_eV_per_atom": -2.038, "structure_is_from": "Alexandria"}], "energy_above_that_mixture_meV_per_atom": -21}, "structure": {"cell": {"a": 5.988, "c": 4.095}, "sites": [["Rb", "2e", 0, 0.5, 0.5], ["Zn", "1a", 0, 0, 0], ["F", "1b", 0, 0, 0.5], ["F", "4j", 0.2219, 0.2219, 0]], "relaxed_in": "r²SCAN", "before_relaxation": {"source": "a calculated one from the Alexandria database", "space_group": "P4/mmm", "cell": {"a": 6.171, "c": 4.107}, "sites": [["Rb", "2e", 0, 0.5, 0.5], ["Zn", "1a", 0, 0, 0], ["F", "1b", 0, 0, 0.5], ["F", "4j", 0.2223, 0.2223, 0]]}}, "notes_on_the_results": {"notes": ["Through its 6 F, Zn shares corners with 2 Zn (Zn–F–Zn 180°). That count leaves out Rb.", "The relaxed crystal is itself among the listed phases, one from Alexandria."]}, "run_times": {"relaxation_and_ground_state": ["The learned potential PET-MAD, first guess at the structure, which DFT may not use (8 atoms): 11 s on 4 vCPUs (AMD EPYC).", "r²SCAN single point, 17 runs: from 9 s (8 atoms, 72 k-points, spin-polarised, light settings) to 32 s (16 atoms, 64 k-points, spin-polarised, light settings) on 4 vCPUs (Intel Xeon), summing to 4.6 min.", "r²SCAN single point (16 atoms, 288 k-points, spin-polarised): 7 s on 16 vCPUs (Intel Xeon).", "r²SCAN relaxation, 2 runs (spin-polarised): 6 s (16 atoms, 4×4×4 k-mesh, 5 steps) and 19 s (8 atoms, 250 k-points, 6 steps) on 16 vCPUs.", "r²SCAN single point with band energies, 2 runs (16 atoms, 288 k-points, spin-polarised): 20 s (bands at 3 k-points) and 26 s (bands at 59 k-points) on 16 vCPUs (Intel Xeon).", "Together these used 40 vCPU-minutes."]}}